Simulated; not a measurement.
{"formula": "C26H18Br4CuN4O2", "space_group": "P-1", "property": "magnetic ground state among collinear orders", "method": {"name": "r²SCAN+rVV10", "program": "dft", "known_error": "On insulators without a U in our tests, it told rightly whether a magnet has a net moment or is an antiferromagnet in 124 of 135, missed measured ordered moments by 0.4 μB on average, and gave an order to 9 of 22 that really have none. Its competing phases and elements may have used any of our builds. Put on one zero, their energies agreed within 0.13 meV per atom in nine of ten, but about one magnetic run in fifty ended in another state."}, "notes": ["The moments are spins alone, and a site's is that within a sphere whose radius is about 0.4 of its atom's shortest bond.", "A label such as N1 counts that element's sites, in the structure's order.", "r²SCAN binds monovalent Cu in halides too weakly against divalent Cu and the metal, by 0.3 to 0.5 eV for each Cu atom in our tests against measurement. So it makes the real CuCl, CuBr and CuI unstable, and halides with less Cu too stable.", "Without a U, the gap in r²SCAN+rVV10 of a compound with moments on an open d shell can be several times too narrow."], "caution": "Some of these results are doubtful; see the notes after them.", "values": {"magnetic_order": "ferromagnetic", "kind_of_order_is_decided_in_this_method": false, "net_moment_μB_per_formula_unit": 1.0, "magnetisation_T": 0.019, "site_moments_μB": {"N1": 0.04, "Cu": 0.54, "Br1": 0.11}, "list_of_orders": [{"order": "spins opposed in none of the Cu–Cu pairs at 7.78 Å, none at 8.93 Å and all at 9.55 Å", "energy_meV_per_magnetic_atom": -0.1}, {"order": "spins opposed in all of the Cu–Cu pairs at 7.78 Å, none at 8.93 Å and all at 9.55 Å", "energy_meV_per_magnetic_atom": -0.1}, {"order": "spins opposed in none of the Cu–Cu pairs at 7.78 Å, all at 8.93 Å and all at 9.55 Å", "energy_meV_per_magnetic_atom": -0.1}, {"order": "spins opposed in all of the Cu–Cu pairs at 7.78 Å, all at 8.93 Å and all at 9.55 Å", "energy_meV_per_magnetic_atom": -0.1}, {"order": "parallel spins", "energy_meV_per_magnetic_atom": 0}]}, "structure": {"cell": {"a": 7.782, "b": 8.926, "c": 9.546, "alpha": 80.36, "beta": 72.08, "gamma": 84.75}, "sites": [["N", "2i", 0.0293, 0.9079, 0.8226], ["N", "2i", 0.2194, 0.4346, 0.1016], ["H", "2i", 0.0948, 0.2529, 0.5453], ["H", "2i", 0.1511, 0.5274, 0.1425], ["H", "2i", 0.189, 0.3987, 0.0172], ["H", "2i", 0.2777, 0.8825, 0.1777], ["H", "2i", 0.2917, 0.89, 0.9595], ["H", "2i", 0.3597, 0.074, 0.5356], ["H", "2i", 0.3699, 0.5792, 0.6443], ["H", "2i", 0.4496, 0.8917, 0.3535], ["H", "2i", 0.4361, 0.2203, 0.9775], ["Cu", "1a", 0, 0, 0], ["C", "2i", 0.0452, 0.1673, 0.3629], ["C", "2i", 0.0941, 0.0674, 0.2585], ["C", "2i", 0.136, 0.1752, 0.4641], ["C", "2i", 0.1465, 0.8014, 0.7653], ["C", "2i", 0.2407, 0.9656, 0.2535], ["C", "2i", 0.2846, 0.0737, 0.4572], ["C", "2i", 0.3054, 0.7389, 0.8021], ["C", "2i", 0.335, 0.9708, 0.3547], ["C", "2i", 0.3651, 0.7948, 0.9071], ["C", "2i", 0.3733, 0.3809, 0.1322], ["C", "2i", 0.4103, 0.6231, 0.7279], ["C", "2i", 0.4327, 0.4321, 0.2411], ["C", "2i", 0.4812, 0.2644, 0.0588], ["O", "2i", 0.1069, 0.7505, 0.6532], ["Br", "2i", 0.13, 0.2357, 0.8431], ["Br", "2i", 0.286, 0.5774, 0.3541]], "relaxed_in": "r²SCAN+rVV10", "starting_structure": "a measured one from the Crystallography Open Database"}, "ground_state": {"method": "r²SCAN+rVV10", "program": "dft", "energy_above_hull_meV_per_atom": 270}, "notes_on_the_results": {"notes": ["By their coarse meshes of k-points, the list's energies can be several meV off.", "Its volume ends 6% smaller than in the measured structure from which it began. The calculation leaves out thermal and zero-point expansion.", "The magnetic order is undecided, since the lowest states are too close to rank with confidence. One of them has opposed spins and no net moment, and the values are for another. The spins lie 7.8 Å or more apart and hardly couple, so they would be paramagnetic at all but the lowest temperatures.", "No state is clearly lower than this one, of those found from nine collinear starts. The list's distances and energies, per Cu, are from rougher runs with fewer k-points, on the structure relaxed from parallel spins. With the full k-points, and relaxed only where that promised a gain, the best other state lies 0.1 meV per Cu lower. That is so slight that parallel spins are shown by convention. The list leaves out further states, from 0.0 up."]}}